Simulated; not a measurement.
{"step": "Mo(CH2CHCHCH2)3* → Mo(CH2CHCHCH2)2* + CH2CHCHCH2*", "covered_by": "CO*, 16 in the cell, or 9.1 a nm²", "face": "Mo(110)", "about": "Part of a network of reactions for the thermal atomic layer deposition of Mo on itself. The slab was cut from the crystal at rev-vdW-DF2's lattice (a = 3.149 Å), and is 6.7 Å thick, with its lowest 50% of atoms held. In rev-vdW-DF2's tests of this slab with Cl, CO and an adatom, a finer k-mesh than the energies' moved an energy of adsorption by up to 0.03 eV (1.5%), a wider cell (where the site was the same) by 0.02 eV (0.8%), and more held layers by 0.02 eV (0.9%), where the percentages are of those energies' mean size. ", "method": "Plane-wave PAW DFT in our DFT code. rev-vdW-DF2 made the structures and vibrations, from starts that learned potentials proposed, and r²SCAN+rVV10, optB88-vdW and RPBE are single points on those structures. optB88-vdW is close kin to rev-vdW-DF2, so their agreement shows little. RPBE has no dispersion, so it binds large fragments too weakly, to the slab and to each other. A star marks what is adsorbed. Energies are electronic, with no zero-point energy unless they say so. PET-MAD ran with D3 dispersion. The slab is Mo100, with its lowest 50 atoms held, in a cell of 1.75 nm² by 27.5 Å, with a dipole correction. Its k-mesh is 2×2 shifted for structures and 3×3 for energies, which are extrapolated from a Gaussian smearing of 0.2 eV. Each energy had a search for lower electronic states. rev-vdW-DF2's also tested for a magnet, and the other methods have spin only where it found one. In a bond or a structure the slab's atoms are marked (s) and the layer's (l), and z is from the slab's highest atom under the layer alone. Atoms count as bonded within 1.22 times the sum of their covalent radii plus 0.1 Å, and hollows of different stacking aren't told apart. Wavenumbers are with the slab held still, so by the reduced mass the stretch of a bond to one of its atoms is too low, by up to about half where that atom is much the lighter. The layer is held still too, so the stretch of a heavy atom's bond to one of its light atoms can be several times too low. The layer's copies are spectators, and whatever the equation names is added to them. Every structure has that same count, which stay whole on the slab but are arranged anew, and its energy is taken against the layer alone, as its own search arranged it, which needn't be the lowest way. What is added can squeeze the spectators into the rest of a small cell, which can cost more than on a wide face at this coverage. Only a metal atom that is added, bare or in a complex, may bond to spectators, and not if one of its ligands is their like. Any other bond to one counts as another species, and so as another step. Whether such a layer would form, or last at a process's temperature, isn't tested here. Each reactant and product is at its lowest found, in a cell of its own with the whole layer. But Mo(CH2CHCHCH2)3* was sought by landing the free molecule, so a lower form may lie behind a barrier. A path may pass through such a form, and the values still count from the given one.", "the_layer_alone_in_rev-vdW-DF2": {"copies_by_their_bonds": {"C to 1 Mo": 5, "C to 3 Mo": 4, "C to 2 Mo": 3, "C to 2 Mo; O to 1 Mo": 2, "C to 3 Mo; O to 1 Mo": 1, "C to 4 Mo; O to 2 Mo": 1}}, "search": "The learned potential PET-MAD began 32 scans, tried tops in 64 further arrangements of the spectators, and refined the lowest. DFT tried 2 of its lowest paths, and a lower one may exist. Moves between sites, of the spectators too, are taken to be faster than the step.", "known_errors": ["Against 15 barriers of small molecules on Ru, Rh, Ir and NiAl, derived from measurements (three are those of functionals that match molecular beams, one of them RPBE), the mean absolute error was 0.41 eV (46% of the mean size) in rev-vdW-DF2, 0.50 (55%) in r²SCAN+rVV10, 0.35 (39%) in optB88-vdW and 0.16 (18%) in RPBE. On average rev-vdW-DF2 put the 7 from the gas 0.56 eV (77%) too low, the 5 splittings on the surface 0.29 eV (31%) too low and the 3 recombinations 0.28 eV (22%) too high. In rev-vdW-DF2, 29 differences between them of over 0.2 eV (0.87 on average) were 58% off, and 86% had the right sign. So rev-vdW-DF2 missed our pass mark (0.2 eV and 25%, with differences under 50% off and 85% right in sign). RPBE met it. Trends between faces are barely tested. No measured case had a halogen, a precursor or a large ligand, or was on Mo or a silicide.", "In all 26 whole reactions that were checked against tabulated enthalpies (of metal halides, carbonyls and RuO₄), all four methods put the way from the gaseous precursor to the film too far uphill, by a mean 1.6 to 1.9 eV a molecule (47% to 57% of the mean size). Their spread doesn't show this error, and how it's shared among the steps is unknown.", "That check is of clean faces. Among spectators only two values were checked, water's binding among O on Ru and CO's barrier to burning among O on Rh (with 0.44 of a layer, against the measured 0.5), and the mean absolute error was 0.18 eV (20% of the mean size) in rev-vdW-DF2, 0.33 (37%) in r²SCAN+rVV10, 0.18 (21%) in optB88-vdW and 0.27 (30%) in RPBE. These are too few for a pass.", "A lower arrangement may exist. A fragment that is no step's reactant has seldom had such a start.", "Of 161 random states and tops on covered faces, a search twice as long from another seed found one lower by over 0.1 eV for 29 (18%), by 1.12 eV at most, and only a higher one for 25. It found one for 1 of the 2 that had none.", "In 14 random cases with no spin in the narrower cells, VASP's r²SCAN+rVV10 gave the saddles' heights over their two ends within 0.008 eV of this program's on average (1.0% of their mean size), and 0.04 eV at worst."], "outcome": "On the lowest proposed path DFT couldn't converge this step's saddle, so the barrier is only an estimate, which may be too high or too low. The top is no stationary point: DFT relaxed it with its reacting coordinates held where PET-MAD's path was highest, and with springs on any other bond within the adsorbate that was about to part. Its distances from the slab were held too, as a first relaxation slid away from that point or was otherwise unsound. ", "top_above_the_reactants_eV": {"clean": {"rev-vdW-DF2": 0.88, "r²SCAN+rVV10": 0.94, "optB88-vdW": 0.84, "RPBE": 0.78}}, "top_above_the_free_molecule_eV": {"clean": {"rev-vdW-DF2": -6.06, "r²SCAN+rVV10": -6.78, "optB88-vdW": -5.54, "RPBE": -2.87}}, "in_rev-vdW-DF2": {"apart": {"Mo(CH2CHCHCH2)3*": "it lies clear of the slab"}, "at_the_top": {"bonds_to_the_slab_Å": {"Mo1–Mo(s)": [2.75, 2.83, 3.41], "C5–Mo(s)": [2.53], "H6–Mo(s)": [2.14], "C7–Mo(s)": [2.51], "H8–Mo(s)": [2.0], "C22–Mo(s)": [2.3, 2.48], "C25–Mo(s)": [2.35, 2.55], "C27–Mo(s)": [2.17], "C29–Mo(s)": [2.36, 2.37, 2.57], "H31–Mo(s)": [2.08]}, "own_bonds_Å": {"Mo1–C2": 2.34, "Mo1–C5": 2.21, "C2–C5": 1.4, "Mo1–C7": 2.26, "C5–C7": 1.44, "Mo1–C9": 2.18, "C7–C9": 1.44, "Mo1–C12": 2.5, "Mo1–C15": 2.54, "C12–C15": 1.38, "C15–C17": 1.46, "C17–C19": 1.34, "C22–C25": 1.5, "C25–C27": 1.44, "C27–C29": 1.45}, "bader_charge_e": -0.25, "bader_charges_e": {"Mo1": 1.14, "C2": -0.15, "C5": -0.24, "C7": -0.3, "C9": -0.2, "C12": -0.12, "C15": -0.1, "C17": 0.01, "C19": -0.04, "C22": -0.37, "C25": -0.21, "C27": -0.19, "C29": -0.4}, "work_function_eV": {"the_layer_alone": 6.41, "with_it": 5.43}, "wavenumbers_cm-1": "55 66 92 107 121 133 147 158 161 190 205 209 228 235 258 289 298 316 347 366 374 385 388 432 446 488 499 554 577 614 615 624 662 679 691 733 752 805 811 861 868 886 906 914 915 917 922 956 965 1001 1013 1025 1026 1046 1052 1084 1085 1119 1148 1179 1197 1242 1287 1310 1330 1355 1371 1377 1388 1393 1415 1420 1471 1516 1615 2461 2675 2761 2970 2991 3009 3051 3060 3067 3070 3096 3104 3104 3133 3140 3147 3155 3175", "to_the_nearest_spectators_Å": ["Mo1–C(l) 2.24", "Mo1–O(l) 2.14", "H26–O(l) 2.21", "H31–C(l) 2.25"], "structure_Å": "Mo1 0.00 0.00 2.31; C2 1.94 0.13 3.62; H3 2.60 -0.71 3.80; H4 1.65 0.67 4.53; C5 2.02 0.87 2.43; H6 2.84 0.72 1.68; C7 1.12 1.96 2.17; H8 1.57 2.86 1.64; C9 0.01 2.04 3.09; H10 0.25 2.00 4.16; H11 -0.79 2.74 2.89; C12 -0.46 -1.05 4.53; H13 0.23 -0.72 5.31; H14 -0.38 -2.10 4.24; C15 -1.60 -0.32 4.26; H16 -2.38 -0.79 3.65; C17 -2.01 0.89 4.97; H18 -2.85 1.43 4.54; C19 -1.45 1.37 6.09; H20 -0.63 0.86 6.60; H21 -1.82 2.28 6.55; C22 4.57 -4.54 1.83; H23 5.38 -3.88 2.18; H24 4.56 -5.44 2.45; C25 3.24 -3.86 1.92; H26 2.49 -4.45 2.44; C27 3.03 -2.44 2.07; H28 2.19 -2.12 2.67; C29 4.07 -1.54 1.60; H30 4.11 -0.56 2.10; H31 5.08 -1.99 1.80; Mo(s) -0.05 -2.39 -0.12; Mo(s) -1.11 0.23 -0.20; Mo(s) 1.59 0.35 -0.01; Mo(s) 0.69 2.79 -0.15; Mo(s) 3.52 -4.86 -0.19; Mo(s) 6.16 -4.92 -0.03; Mo(s) 2.61 -2.37 -0.05; Mo(s) 5.34 -2.29 -0.25; Mo(s) 4.39 0.23 -0.23; C(l) -1.44 -1.29 1.19; O(l) -0.66 -2.01 2.00; O(l) 2.53 -6.63 2.80; C(l) 7.27 -2.52 1.72"}}, "notes": ["Mo(CH2CHCHCH2)3* is bound differently on the clean face (Mo to 4 Mo; C to 3 Mo (×5); H to 1 Mo (×6); C to 1 Mo (×5); C to 2 Mo), so the two faces' values are of unlike states.", "Past the top further bonds part, to give Mo(CH2CHCHCH2)* + 2 CH2CHCHCH2*, so the path doesn't end at the equation's products."], "doubts": ["The barrier to getting through the layer from the gas has no estimate here, and may be what limits this step.", "Some of these results are doubtful; see the notes after them."], "notes_on_the_results": {"doubts": ["Mo(CH2CHCHCH2)3* had the program's warning on its electronic state: density in vacuum.", "Mo(CH2CHCHCH2)3* has no bond to the surface, but a Bader charge of +0.67 e in rev-vdW-DF2. The energy of such a transfer of charge depends on the cell's area, and these functionals tend to overstate it.", "In rev-vdW-DF2 1 of 7 starts of Mo(CH2CHCHCH2)3* on the clean face didn't stay as they were. The lowest of those became Mo(CH2CHCHCH2)2(CH2CHCHCH)* + H*, 3.44 eV above the given state, which may be short-lived."]}, "run_times": ["a search for a fragment's layers with the learned potential PET-MAD (166 atoms): 9,360 s on 16 vCPUs (AMD EPYC).", "anneals by molecular dynamics, and relaxations with a learned potential, and not DFT (132 atoms): 78 s on one shared H100.", "relaxations with a learned potential, and not DFT (132 atoms): 2 s on one shared H100.", "rev-vdW-DF2 relaxation of a slab in our DFT code, 4 runs (132 atoms): 332 to 587 s each on 16 vCPUs (AMD EPYC, Intel Xeon).", "rev-vdW-DF2 single point on a slab in our DFT code, with a search for lower electronic states, 2 runs (132 atoms): 164 to 453 s each on 16 vCPUs (AMD EPYC, Intel Xeon).", "a search for a fragment's poses with the learned potential PET-MAD (131 atoms): 1,728 s on 16 vCPUs (Intel Xeon).", "a search for a step's saddles with the learned potential PET-MAD, 2 runs (131 to 163 atoms): 4,862 to 6,122 s each on 16 vCPUs (AMD EPYC).", "a search for a fragment's poses among spectators with the learned potential PET-MAD (163 atoms): 2,201 s on 16 vCPUs (AMD EPYC).", "a run of our DFT code that needed more memory, 8 runs (132 to 163 atoms): 203 to 6,835 s each on 16 vCPUs (AMD EPYC, Intel Xeon).", "rev-vdW-DF2 search for a saddle and its ends in our DFT code, with the learned potential PET-MAD choosing the steps (163 atoms): 25,299 s on 32 vCPUs (Intel Xeon).", "rev-vdW-DF2 single point on a slab in our DFT code, with a search for lower electronic states, 2 runs (132 to 163 atoms): 573 to 1,333 s each on 32 vCPUs (Intel Xeon).", "r²SCAN+rVV10 single point on a slab in our DFT code, with a search for lower electronic states, 2 runs (132 to 163 atoms): 353 to 396 s each on 16 vCPUs (AMD EPYC).", "optB88-vdW single point on a slab in our DFT code, with a search for lower electronic states, 2 runs (132 to 163 atoms): 192 to 203 s each on 16 vCPUs (Intel Xeon).", "RPBE single point on a slab in our DFT code, with a search for lower electronic states, 2 runs (132 to 163 atoms): 174 to 350 s each on 16 vCPUs (AMD EPYC, Intel Xeon).", "rev-vdW-DF2 relaxation of a held top in our DFT code, with the learned potential PET-MAD choosing the steps (163 atoms): 1,662 s on 16 vCPUs (Intel Xeon).", "rev-vdW-DF2 search for a saddle and its ends in our DFT code, with the learned potential PET-MAD choosing the steps (163 atoms): 11,316 s on 16 vCPUs (Intel Xeon).", "rev-vdW-DF2 force constants of an adsorbate by finite differences in our DFT code, 6 runs (163 atoms): 1,399 to 2,788 s each on 32 vCPUs (AMD EPYC, Intel Xeon)."]}